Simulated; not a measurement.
{"formula": "Ba3GeO5", "space_group": "R3m", "property": "infrared spectrum", "method": {"name": "r²SCAN, from the harmonic vibrations at Γ and the Born charges", "program": "dft", "known_error": "In our tests of r²SCAN on 200 measured infrared and Raman lines of 41 crystals, half of the frequencies were within 1.6% and nine in ten within 7%, soft ones worst, but no intensity was compared with a measurement."}, "notes": ["By symmetry, the optical modes are 20A1 + 26E, seen in both Raman and infrared spectra; and 6A2, seen in neither.", "Only a few kinds of bond are examined in naming a mode's motion, so it may also stretch others.", "The lines are at their harmonic, transverse frequencies, and a negative one is imaginary. Stability away from Γ wasn't calculated. Intensities are areas, averaged over directions and for a mole of the formula as it's written. A relative one has the largest as 100, and is null where symmetry forbids the line. Brackets give the direction of the field that is absorbed. Only the main shares of the kinetic energy are given.", "The remaining notes are on the crystal's structure and ground state.", "The gap in r²SCAN is typically 20 to 30% too narrow, by our tests."], "caution": "Some of these results are doubtful; see the notes after them.", "values": {"infrared_active_lines": 46, "strongest_line_cm-1": null, "as_calculated_for_the_unstable_structure": {"strongest_line_cm-1": 706, "its_intensity_km_per_mol": 696, "total_intensity_km_per_mol": 5574, "highest_polar_longitudinal_frequency_cm-1": 763, "lines": [{"frequency_cm-1": -47, "symmetry": "E (⊥ c)", "relative_intensity": 0, "raman_active": true, "kinetic_energy": "Ba 68%, O 32%"}, {"frequency_cm-1": -41, "symmetry": "A2", "relative_intensity": null, "raman_active": false, "kinetic_energy": "Ba 70%, O 30%"}, {"frequency_cm-1": 35, "symmetry": "A2", "relative_intensity": null, "raman_active": false, "kinetic_energy": "Ba 81%, O 19%"}, {"frequency_cm-1": 42, "symmetry": "E (⊥ c)", "relative_intensity": 0, "raman_active": true, "kinetic_energy": "Ba 87%"}, {"frequency_cm-1": 62, "symmetry": "E (⊥ c)", "relative_intensity": 0, "raman_active": true, "kinetic_energy": "Ba 93%"}, {"frequency_cm-1": 67, "symmetry": "A2", "relative_intensity": null, "raman_active": false, "kinetic_energy": "Ba 81%, O 19%"}, {"frequency_cm-1": 73, "symmetry": "E (⊥ c)", "relative_intensity": 0, "raman_active": true, "kinetic_energy": "Ba 92%"}, {"frequency_cm-1": 78, "symmetry": "E (⊥ c)", "relative_intensity": 0, "raman_active": true, "kinetic_energy": "Ba 89%"}, {"frequency_cm-1": 93, "symmetry": "A1 (∥ c)", "relative_intensity": 29, "raman_active": true, "kinetic_energy": "Ba 40%, Ge 32%, O 28%", "motion": "shifts GeO₄ groups"}, {"frequency_cm-1": 95, "symmetry": "E (⊥ c)", "relative_intensity": 3, "raman_active": true, "kinetic_energy": "Ba 74%, Ge 15%"}, {"frequency_cm-1": 100, "symmetry": "E (⊥ c)", "relative_intensity": 0, "raman_active": true, "kinetic_energy": "Ba 64%, Ge 24%"}, {"frequency_cm-1": 101, "symmetry": "A1 (∥ c)", "relative_intensity": 0, "raman_active": true, "kinetic_energy": "Ba 72%, O 16%"}, {"frequency_cm-1": 113, "symmetry": "E (⊥ c)", "relative_intensity": 10, "raman_active": true, "kinetic_energy": "Ba 76%, O 19%"}, {"frequency_cm-1": 114, "symmetry": "A1 (∥ c)", "relative_intensity": 19, "raman_active": true, "kinetic_energy": "Ba 75%"}, {"frequency_cm-1": 125, "symmetry": "E (⊥ c)", "relative_intensity": 7, "raman_active": true, "kinetic_energy": "O 53%, Ba 40%"}, {"frequency_cm-1": 127, "symmetry": "A1 (∥ c)", "relative_intensity": 0, "raman_active": true, "kinetic_energy": "Ba 98%"}, {"frequency_cm-1": 138, "symmetry": "E (⊥ c)", "relative_intensity": 57, "raman_active": true, "kinetic_energy": "O 75%", "motion": "turns GeO₄ groups"}, {"frequency_cm-1": 140, "symmetry": "A1 (∥ c)", "relative_intensity": 10, "raman_active": true, "kinetic_energy": "Ge 47%, O 31%, Ba 23%", "motion": "shifts GeO₄ groups"}, {"frequency_cm-1": 146, "symmetry": "A2", "relative_intensity": null, "raman_active": false, "kinetic_energy": "O 70%, Ba 30%", "motion": "turns GeO₄ groups"}, {"frequency_cm-1": 147, "symmetry": "A1 (∥ c)", "relative_intensity": 2, "raman_active": true, "kinetic_energy": "Ba 63%, O 26%"}, {"frequency_cm-1": 150, "symmetry": "E (⊥ c)", "relative_intensity": 12, "raman_active": true, "kinetic_energy": "O 63%, Ge 20%, Ba 17%"}, {"frequency_cm-1": 150, "symmetry": "A1 (∥ c)", "relative_intensity": 1, "raman_active": true, "kinetic_energy": "Ba 40%, Ge 35%, O 26%", "motion": "shifts GeO₄ groups"}, {"frequency_cm-1": 153, "symmetry": "E (⊥ c)", "relative_intensity": 7, "raman_active": true, "kinetic_energy": "O 41%, Ba 36%, Ge 24%"}, {"frequency_cm-1": 157, "symmetry": "A1 (∥ c)", "relative_intensity": 17, "raman_active": true, "kinetic_energy": "Ba 73%, O 23%"}, {"frequency_cm-1": 161, "symmetry": "E (⊥ c)", "relative_intensity": 31, "raman_active": true, "kinetic_energy": "Ba 38%, O 36%, Ge 26%"}, {"frequency_cm-1": 167, "symmetry": "A2", "relative_intensity": null, "raman_active": false, "kinetic_energy": "O 80%, Ba 20%", "motion": "turns GeO₄ groups"}, {"frequency_cm-1": 168, "symmetry": "E (⊥ c)", "relative_intensity": 10, "raman_active": true, "kinetic_energy": "O 56%, Ba 29%"}, {"frequency_cm-1": 173, "symmetry": "A2", "relative_intensity": null, "raman_active": false, "kinetic_energy": "O 82%, Ba 18%", "motion": "turns GeO₄ groups"}, {"frequency_cm-1": 188, "symmetry": "A1 (∥ c)", "relative_intensity": 39, "raman_active": true, "kinetic_energy": "O 63%, Ba 35%"}, {"frequency_cm-1": 221, "symmetry": "E (⊥ c)", "relative_intensity": 22, "raman_active": true, "kinetic_energy": "O 96%"}, {"frequency_cm-1": 241, "symmetry": "E (⊥ c)", "relative_intensity": 77, "raman_active": true, "kinetic_energy": "O 96%"}, {"frequency_cm-1": 280, "symmetry": "A1 (∥ c)", "relative_intensity": 0, "raman_active": true, "kinetic_energy": "O 89%"}, {"frequency_cm-1": 294, "symmetry": "E (⊥ c)", "relative_intensity": 0, "raman_active": true, "kinetic_energy": "O 99%", "motion": "bends GeO₄ groups"}, {"frequency_cm-1": 297, "symmetry": "E (⊥ c)", "relative_intensity": 2, "raman_active": true, "kinetic_energy": "O 98%"}, {"frequency_cm-1": 311, "symmetry": "A1 (∥ c)", "relative_intensity": 5, "raman_active": true, "kinetic_energy": "O 90%"}, {"frequency_cm-1": 331, "symmetry": "E (⊥ c)", "relative_intensity": 16, "raman_active": true, "kinetic_energy": "O 90%", "motion": "bends GeO₄ groups"}, {"frequency_cm-1": 344, "symmetry": "E (⊥ c)", "relative_intensity": 20, "raman_active": true, "kinetic_energy": "O 97%"}, {"frequency_cm-1": 347, "symmetry": "A1 (∥ c)", "relative_intensity": 31, "raman_active": true, "kinetic_energy": "O 71%, Ge 29%", "motion": "bends GeO₄ groups"}, {"frequency_cm-1": 354, "symmetry": "E (⊥ c)", "relative_intensity": 78, "raman_active": true, "kinetic_energy": "O 74%, Ge 25%", "motion": "bends GeO₄ groups"}, {"frequency_cm-1": 371, "symmetry": "A1 (∥ c)", "relative_intensity": 2, "raman_active": true, "kinetic_energy": "O 80%, Ge 19%", "motion": "bends GeO₄ groups"}, {"frequency_cm-1": 377, "symmetry": "E (⊥ c)", "relative_intensity": 0, "raman_active": true, "kinetic_energy": "O 81%, Ge 18%", "motion": "bends GeO₄ groups"}, {"frequency_cm-1": 383, "symmetry": "E (⊥ c)", "relative_intensity": 1, "raman_active": true, "kinetic_energy": "O 78%, Ge 21%", "motion": "bends GeO₄ groups"}, {"frequency_cm-1": 403, "symmetry": "A1 (∥ c)", "relative_intensity": 11, "raman_active": true, "kinetic_energy": "O 85%", "motion": "bends GeO₄ groups"}, {"frequency_cm-1": 674, "symmetry": "A1 (∥ c)", "relative_intensity": 16, "raman_active": true, "kinetic_energy": "O 81%, Ge 19%", "motion": "stretches Ge–O antisymmetrically"}, {"frequency_cm-1": 680, "symmetry": "E (⊥ c)", "relative_intensity": 94, "raman_active": true, "kinetic_energy": "O 82%, Ge 18%", "motion": "stretches Ge–O antisymmetrically"}, {"frequency_cm-1": 691, "symmetry": "E (⊥ c)", "relative_intensity": 0, "raman_active": true, "kinetic_energy": "O 82%, Ge 18%", "motion": "stretches Ge–O antisymmetrically"}, {"frequency_cm-1": 696, "symmetry": "A1 (∥ c)", "relative_intensity": 66, "raman_active": true, "kinetic_energy": "O 81%, Ge 19%", "motion": "stretches Ge–O antisymmetrically"}, {"frequency_cm-1": 706, "symmetry": "E (⊥ c)", "relative_intensity": 100, "raman_active": true, "kinetic_energy": "O 83%, Ge 17%", "motion": "stretches Ge–O antisymmetrically"}, {"frequency_cm-1": 729, "symmetry": "A1 (∥ c)", "relative_intensity": 0, "raman_active": true, "kinetic_energy": "O 99%", "motion": "stretches Ge–O symmetrically"}, {"frequency_cm-1": 740, "symmetry": "A1 (∥ c)", "relative_intensity": 1, "raman_active": true, "kinetic_energy": "O 91%", "motion": "stretches Ge–O"}, {"frequency_cm-1": 749, "symmetry": "A1 (∥ c)", "relative_intensity": 0, "raman_active": true, "kinetic_energy": "O 99%", "motion": "stretches Ge–O symmetrically"}, {"frequency_cm-1": 763, "symmetry": "A1 (∥ c)", "relative_intensity": 0, "raman_active": true, "kinetic_energy": "O 92%", "motion": "stretches Ge–O"}]}}, "structure": {"cell": {"a": 7.97, "c": 28.651}, "sites": [["Ba", "9b", 0.1569, 0.8431, 0], ["Ba", "9b", 0.1709, 0.8291, 0.7739], ["Ba", "9b", 0.1718, 0.8282, 0.5516], ["Ge", "3a", 0, 0, 0.226], ["Ge", "3a", 0, 0, 0.443], ["Ge", "3a", 0, 0, 0.6618], ["O", "3a", 0, 0, 0.0584], ["O", "3a", 0, 0, 0.288], ["O", "3a", 0, 0, 0.5042], ["O", "3a", 0, 0, 0.6004], ["O", "3a", 0, 0, 0.8185], ["O", "3a", 0, 0, 0.9421], ["O", "9b", 0.1208, 0.8792, 0.6819], ["O", "9b", 0.2122, 0.7878, 0.0898], ["O", "9b", 0.2125, 0.7875, 0.872]], "relaxed_in": "r²SCAN", "starting_structure": "a calculated one from the Materials Project"}, "ground_state": {"method": "r²SCAN", "program": "dft", "energy_above_hull_meV_per_atom": 60, "magnetic_order": "none"}, "notes_on_the_results": {"notes": ["The second strongest line, at 680 cm⁻¹, is 94% as strong as the strongest, so a small error could make them change places. No line or strength counts as a value, since the structure is unstable.", "The Born charges, as means over directions and each element's atoms, are 2.65 for Ba, 3.13 for Ge and −2.21 for O. A line's dipole needn't follow from the mean Born charges, since their principal values run from −2.96 to −1.63 for O.", "An imaginary frequency means that in r²SCAN the crystal would distort along that vibration. Moving the atoms along the vibration at 47i cm⁻¹ would lower the space group to Cm, or further, depending on how its components are combined.", "The remaining notes are on the crystal's structure and ground state.", "The crystal lies 60 meV per atom above another structure of this formula, one from the Materials Project in space group P4/ncc."]}, "run_times": {"this_property": ["r²SCAN DFPT Γ-point phonons, permittivity and Born charges with their ground state (27 atoms, 25 k-points, further k-points of its own for the field's response): 72 s on 16 vCPUs (AMD EPYC)."]}}